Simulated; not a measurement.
{"formula": "TlAl(SO4)2", "space_group": "P-3m1", "property": "Bader charges", "method": {"name": "r²SCAN, with Bader's analysis of the density", "program": "our DFT code", "known_error": "In our tests on over 100 crystals, our DFT code's and VASP's mean charges of an element differed by 0.01 e in the median, and by about 0.3 e at most, in perchlorates, where our DFT code's match a calculation with all the electrons."}, "notes": ["Sites are numbered by element in the order of the structure's list, and are given only where an element's atoms differ by 0.05 e or more.", "A Bader charge is not an oxidation state: in a salt it's usually smaller, and in an alloy it also counts how the atoms share the space.", "Our own script averages the atoms' charges, and gives any maximum of the density on a bond between two like atoms of a non-metal or metalloid to those atoms.", "The values leave out spin–orbit coupling.", "The remaining notes are on the crystal's structure and ground state.", "The gap in r²SCAN is typically 20 to 30% too narrow, by our tests.", "With spin–orbit coupling a gap in r²SCAN is usually too narrow, so it needn't be nearer the real one than the gap without."], "caution": "The crystal's structure or ground state is in some doubt; see the notes after the results.", "structure": {"cell": {"a": 4.992, "c": 8.017}, "sites": [["Tl", "1a", 0, 0, 0], ["Al", "1b", 0, 0, 0.5], ["S", "2d", "1/3", "2/3", 0.2977], ["O", "2d", "1/3", "2/3", 0.1168], ["O", "6i", 0.1727, 0.8273, 0.3596]], "relaxed_in": "r²SCAN", "starting_structure": "a calculated one from the Materials Cloud three-dimensional crystals database, as copied in the data set Massive Atomic Diversity"}, "values": {"mean_charges_e": {"Tl": 0.9, "Al": 2.65, "S": 4.18, "O": -1.49}, "charges_of_unlike_sites_e": {"O1": -1.42, "O2": -1.51}, "mean_basin_volumes_Å3": {"Tl": 30.0, "Al": 3.1, "S": 3.4, "O": 15.5}}, "ground_state": {"method": "r²SCAN", "program": "our DFT code", "energy_above_hull_meV_per_atom": 36, "magnetic_order": "none"}, "notes_on_the_results": {"notes": ["The basins leave out 5% of the cell, where the density is under 0.001 electrons per bohr³.", "The remaining notes are on the crystal's structure and ground state.", "The crystal lies 36 meV per atom above another structure of this formula, one built by analogy with a form of RbAlS₂O₈, in space group P-3."]}, "run_times": {"this_property": ["Our DFT code, r²SCAN single point with Bader charges (12 atoms, 288 k-points): 11 s on 4 vCPUs (AMD EPYC)."]}}